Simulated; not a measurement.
{"formula": "Rb2GdYS4", "space_group": "P-3m1", "property": "magnetic ground state among collinear orders", "method": {"name": "r²SCAN+rVV10", "program": "dft", "known_error": "On compounds whose moments are Gd's in our tests, it told rightly whether a magnet has a net moment or is an antiferromagnet in 74 of 88, and gave a net moment to 14 of the 68 antiferromagnets. Its competing phases and elements may have used any of our builds. Put on one zero, their energies agreed within 0.13 meV per atom in nine of ten, but about one magnetic run in fifty ended in another state."}, "notes": ["The moments are spins alone, and a site's is that within a sphere whose radius is about 0.4 of its atom's shortest bond.", "The gap in r²SCAN+rVV10 is typically 20 to 30% too narrow, by our tests.", "The nearest spins form triangles, whose three spins can't all be opposed. So a non-collinear order, which this search leaves out, may be lower."], "caution": "Some of these results are doubtful; see the notes after them.", "values": {"magnetic_order": "antiferromagnetic", "kind_of_order_is_decided_in_this_method": true, "net_moment_μB_per_formula_unit": 0.0, "site_moments_μB": {"Gd": [6.97, -6.97]}, "list_of_orders": [{"order": "the ground state's order (spins opposed in 2/3 of the Gd–Gd pairs at 4.06 Å, 2/3 at 7.04 Å and none at 15.24 Å)", "energy_meV_per_magnetic_atom": -2.0}, {"order": "spins opposed in 2/3 of the Gd–Gd pairs at 4.06 Å, 2/3 at 7.04 Å and all at 15.24 Å", "energy_meV_per_magnetic_atom": -2.0}, {"order": "spins opposed in 2/3 of the Gd–Gd pairs at 4.06 Å, 1/3 at 7.04 Å and all at 15.24 Å", "energy_meV_per_magnetic_atom": -1.9}, {"order": "spins opposed in none of the Gd–Gd pairs at 4.06 Å, none at 7.04 Å and all at 15.24 Å", "energy_meV_per_magnetic_atom": 0.0}, {"order": "parallel spins", "energy_meV_per_magnetic_atom": 0}]}, "structure": {"cell": {"a": 4.063, "c": 15.239}, "sites": [["Rb", "2d", "1/3", "2/3", 0.2509], ["Gd", "1a", 0, 0, 0], ["Y", "1b", 0, 0, 0.5], ["S", "2d", "1/3", "2/3", 0.5965], ["S", "2d", "1/3", "2/3", 0.9016]], "relaxed_in": "r²SCAN+rVV10", "starting_structure": "a calculated one from the Open Quantum Materials Database"}, "ground_state": {"method": "r²SCAN+rVV10", "program": "dft", "energy_above_hull_meV_per_atom": 1}, "notes_on_the_results": {"notes": ["By their coarse meshes of k-points, the list's energies can be several meV off.", "Spins are opposed in 2/3 of the Gd–Gd pairs at 4.06 Å. The spins form alternating (100) layers, 3.5 Å apart.", "This is the lowest state found from five collinear starts. The list's distances and energies, per Gd, are from rougher runs with fewer k-points, on the structure relaxed from parallel spins. With the full k-points, and relaxed only where that promised a gain, this state lies 1.9 meV per Gd below parallel spins. Relaxing this order promised next to no gain, so its structure is the one to which the parallel start relaxed."]}}